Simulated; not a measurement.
{"material": "AuPb₂ on GaN(0001)", "family": "contacts to nitride semiconductors", "design": {"semiconductor": "GaN", "face": "(0001)", "contact": "AuPb2"}, "name": "AuPb₂ on GaN(0001)", "semiconductor": "GaN", "semiconductor_face": "(0001)", "contact": "AuPb2", "contact_structure": "relaxed from COD 9009123", "contact_space_group": "I4/mcm", "spin": "none, so any magnetic order is left out", "terminating_element": null, "segregated_element": null, "method": "Periodic cells of alternating semiconductor and contact, each with two interfaces and its own orientation of the contact, which takes the strain. The learned potential PET-MAD chose each cell's endings and arrangement. Our DFT code then relaxed all but the semiconductor's middle in r²SCAN (PAW, 480 eV). A barrier joins r²SCAN's Fermi level to the bulk's HSE06 band edges through the electrostatic potential in that middle, with spin–orbit coupling in the valence edge. It is the named face's, and the interface energy is the mean of that face's and the opposite one's. The interface energy is against the bulk semiconductor and the strained contact, whose strain energy is the learned potential's, at the chemical potentials given, which are in the middle of any range that is left free, and against the pure element for any added atoms. That with no reservoir has each cell at the potentials that favour it least, of those that the two crystals allow. A relaxation has settled once its forces are under 0.12 eV/Å and the next step promises under 0.03 eV, or once they are under 0.35 eV/Å and two steps have gained under 0.03 eV.", "check_against_measurements": {"summary": "This method failed its comparison with measurements on such contacts. Against published electron barriers of 13 contacts on GaN and AlN, it was 1.16 eV off (root mean square), though studies of n-type and p-type layers differ by more than that among themselves. Within one study, the difference between two contacts was 1.00 eV off, which is worse than the 0.42 eV of predicting none. AlGaN₂, BN, most compounds and interface energies are unchecked. That comparison came before the search was made to favour stoichiometric faces, and a rerun of most of its cases was still worse than predicting none. The calculated gaps of GaN and AlN are 3.15 and 5.61 eV, against a measured 3.43 (Liu et al., MRS Proceedings) and 6.02 (Physical Review B 82, 075208, 2010). So these values are this method's, and aren't known to be a real contact's.", "properties": {}}, "notes": ["on this polar face the barrier is rough, as the potential's slope in the semiconductor's middle is followed in a straight line to the face", "every interface is clean and at 0 K; the search lets the outer 3 to 4 Å of each crystal mix, which for a reactive metal can take up most or all of the contact, as that may be only 11 Å thick", "the search is short and can miss the lowest arrangement, and the barriers have no image lowering or band bending", "the k-mesh is shifted to leave out the zone's centre, so states at a band's very edge aren't sampled; a negative barrier means that the Fermi level lies in the band, and its size is rough", "VASP supplied the band edges' small steps from the k-mesh to the true extrema, and the spin–orbit shift", "in choosing the cells, any more or less N than a stoichiometric face has was priced at whichever end of the semiconductor's range of chemical potentials favours it least", "the search could add or remove outer atoms, so the element that meets the contact needn't be the one that usually ends this face"], "electron_barrier_eV": 0.6, "hole_barrier_eV": 2.55, "hse06_band_gap_eV": 3.15, "interface_energy_J_per_m2": 1.44, "interface_energy_with_no_reservoir_J_per_m2": 1.45, "values_are": "means over the cells", "cells_without_a_result": 0, "barrier_standard_error_eV": 0.16, "barrier_standard_error_is": "from the 0.27 eV by which such a contact's cells usually scatter", "chemical_potentials_against_the_elements_eV": {"Ga": -0.65, "N": -0.65, "Au": -0.12, "Pb": -0.06}, "cells": [{"contact_face": "(310)", "contact_strains_percent": [-4.0, -4.5], "area_angstrom2": 61.6, "formula": "Au13Ga63N63Pb24", "electron_barrier_eV": 0.64, "hole_barrier_eV": 2.51, "interface_energy_J_per_m2": 1.42, "rough_electron_barrier_at_the_opposite_face_eV": 1.92, "k_mesh": [6, 2, 1], "largest_force_eV_per_angstrom": 0.1, "relaxation_settled": true, "thickest_mixed_layer_angstrom": 0.0, "contact_atoms": 37, "contact_atoms_over_3.6_angstrom_from_the_semiconductors": 23, "structure_from_the_learned_potential": {"lattice_angstrom": [[0.0, 5.523, 0.0], [-11.159, -2.761, 0.0], [-1.962, -2.75, 39.428]], "species": ["Pb", "Au", "Au", "Pb", "Pb", "Au", "Pb", "Pb", "Pb", "Pb", "Au", "N", "N", "N", "N", "N", "N", "N", "Ga", "Ga", "Ga", "Ga", "Ga", "Ga", "Ga", "N", "N", "N", "N", "N", "N", "N", "Ga", "Ga", "Ga", "Ga", "Ga", "Ga", "Ga", "N", "N", "N", "N", "N", "N", "N", "Ga", "Ga", "Ga", "Ga", "Ga", "Ga", "Ga", "N", "N", "N", "N", "N", "N", "N", "Ga", "Ga", "Ga", "Ga", "Ga", "Ga", "Ga", "N", "N", "N", "N", "N", "N", "N", "Ga", "Ga", "Ga", "Ga", "Ga", "Ga", "Ga", "N", "N", "N", "N", "N", "N", "N", "Ga", "Ga", "Ga", "Ga", "Ga", "Ga", "Ga", "N", "N", "N", "N", "N", "N", "N", "Ga", "Ga", "Ga", "Ga", "Ga", "Ga", "Ga", "N", "N", "N", "N", "N", "N", "N", "Ga", "Ga", "Ga", "Ga", "Ga", "Ga", "Ga", "N", "N", "N", "Ga", "N", "N", "N", "N", "Ga", "Ga", "Ga", "Ga", "Ga", "Ga", "Au", "Au", "Au", "Pb", "Pb", "Pb", "Pb", "Pb", "Pb", "Au", "Au", "Pb", "Pb", "Pb", "Pb", "Au", "Au", "Pb", "Pb", "Pb", "Pb", "Au", "Au", "Pb", "Pb", "Pb"], "cartesian_positions_angstrom": [[-8.484, 2.752, -16.174], [-0.036, 4.157, -16.048], [-0.03, 1.402, -16.029], [-2.732, 0.006, -15.564], [-9.558, -0.001, -13.069], [-4.852, 2.774, -12.932], [-1.906, 2.765, -12.967], [-6.063, 0.011, -12.967], [-0.09, -0.007, -13.003], [-7.823, 2.763, -12.952], [-3.122, 0.006, -12.825], [-6.36, -0.0, -10.675], [-9.564, 0.003, -10.697], [-4.781, 2.759, -10.686], [-1.605, 2.763, -10.658], [-7.963, 2.761, -10.654], [-3.185, -0.002, -10.642], [-11.16, -2.76, -10.649], [-7.968, -0.908, -10.069], [-0.0, 1.848, -10.067], [-6.359, 1.839, -10.048], [-9.568, 1.839, -10.062], [-4.773, -0.935, -10.047], [-3.196, 1.84, -10.044], [-1.59, 4.601, -10.038], [-7.968, -0.916, -8.106], [-6.372, 1.84, -8.092], [-9.561, 1.841, -8.1], [-11.157, -0.915, -8.101], [-4.781, -0.924, -8.088], [-3.19, 1.84, -8.084], [-1.594, 4.603, -8.082], [-11.155, -2.757, -7.468], [-7.969, 2.764, -7.47], [-9.563, 0.002, -7.468], [-6.375, -0.001, -7.463], [-3.188, -0.0, -7.457], [-4.781, 2.761, -7.453], [-1.592, 2.761, -7.461], [-9.563, 0.0, -5.51], [-6.376, 0.0, -5.507], [-7.97, 2.762, -5.512], [-3.188, -0.001, -5.502], [-4.782, 2.761, -5.5], [0.003, 0.001, -5.509], [-1.593, 2.76, -5.505], [0.002, 1.841, -4.872], [-7.97, -0.92, -4.872], [-9.564, 1.842, -4.874], [-4.782, -0.92, -4.87], [-6.378, 1.841, -4.872], [-1.591, 4.603, -4.872], [-3.186, 1.841, -4.87], [0.0, 1.841, -2.917], [-7.971, -0.92, -2.917], [-9.565, 1.841, -2.917], [-4.783, -0.92, -2.917], [-6.377, 1.841, -2.917], [-1.594, 4.602, -2.917], [-3.188, 1.841, -2.917], [-9.565, 0.0, -2.277], [-6.377, 0.0, -2.277], [-7.971, 2.761, -2.277], [-3.188, 0.0, -2.277], [-4.783, 2.761, -2.277], [0.0, 0.0, -2.277], [-1.594, 2.761, -2.277], [-9.565, 0.0, -0.32], [-6.377, 0.0, -0.32], [-7.971, 2.761, -0.32], [-3.188, 0.0, -0.32], [-4.783, 2.761, -0.32], [0.0, 0.0, -0.32], [-1.594, 2.761, -0.32], [0.0, 1.841, 0.32], [-7.971, -0.92, 0.32], [-9.565, 1.841, 0.32], [-4.783, -0.92, 0.32], [-6.377, 1.841, 0.32], [-1.594, 4.602, 0.32], [-3.188, 1.841, 0.32], [0.0, 1.841, 2.277], [-7.971, -0.92, 2.277], [-9.565, 1.841, 2.277], [-4.783, -0.92, 2.277], [-6.377, 1.841, 2.277], [-1.594, 4.602, 2.277], [-3.188, 1.841, 2.277], [-9.565, 0.0, 2.917], [-6.377, 0.0, 2.917], [-7.971, 2.761, 2.917], [-3.188, 0.0, 2.917], [-4.783, 2.761, 2.917], [0.0, 0.0, 2.917], [-1.594, 2.761, 2.917], [-9.566, 0.002, 4.88], [-6.378, -0.003, 4.876], [-7.973, 2.76, 4.876], [-3.188, -0.001, 4.879], [-4.782, 2.759, 4.879], [-0.0, -0.002, 4.881], [-1.595, 2.76, 4.882], [0.001, 1.84, 5.5], [-7.971, -0.922, 5.498], [-9.564, 1.843, 5.504], [-4.783, -0.921, 5.498], [-6.379, 1.839, 5.495], [-1.595, 4.603, 5.5], [-3.189, 1.838, 5.503], [-7.971, -0.922, 7.465], [-6.383, 1.838, 7.458], [-0.0, 1.84, 7.472], [-4.786, -0.923, 7.463], [-1.597, 4.604, 7.473], [-3.19, 1.834, 7.476], [-9.565, 1.843, 7.477], [-0.003, -0.002, 8.084], [-9.559, -0.001, 8.077], [-7.964, 2.764, 8.091], [-4.794, 2.759, 8.073], [-1.595, 2.764, 8.076], [-6.379, 0.002, 8.081], [-3.197, -0.01, 8.09], [-6.384, 0.001, 10.038], [-4.796, 2.754, 10.035], [-9.566, 0.001, 10.052], [-9.566, 1.841, 10.685], [-1.592, 2.768, 10.06], [-0.009, 0.004, 10.074], [-7.959, 2.762, 10.066], [-3.204, -0.019, 10.079], [-3.197, 1.836, 10.638], [-0.0, 1.85, 10.654], [-4.811, -0.935, 10.711], [-1.6, 4.602, 10.74], [-6.371, 1.828, 10.729], [-7.967, -0.915, 10.726], [-5.236, -1.148, 13.192], [-7.94, -0.664, 13.246], [-6.178, 1.581, 13.288], [-3.366, 2.216, 13.369], [-10.944, -0.593, 13.552], [-1.698, -0.552, 13.602], [-9.0, 2.221, 13.404], [-4.394, 0.134, 15.787], [-8.232, 0.126, 16.038], [-10.92, -1.227, 16.44], [-10.829, 1.617, 15.672], [-6.133, 2.868, 16.403], [-2.37, 2.914, 16.438], [-8.964, 2.781, 18.121], [-1.537, 0.053, 18.377], [-4.276, 1.424, 18.569], [-4.325, 4.17, 18.638], [-6.929, 0.048, 19.087], [-10.552, 0.101, 19.181], [-2.355, 2.76, 20.563], [-6.045, 2.79, 20.884], [-8.655, -1.346, 21.217], [-8.603, 1.423, 21.401], [-0.135, 5.546, 21.459], [-4.125, 0.017, 21.768], [-6.89, 0.021, 23.614]]}, "structure_relaxed_in_r2scan": {"lattice_angstrom": [[0.0, 5.523, 0.0], [-11.159, -2.761, 0.0], [-1.923, -2.727, 39.391]], "species": ["Pb", "Au", "Au", "Pb", "Pb", "Au", "Pb", "Pb", "Pb", "Pb", "Au", "N", "N", "N", "N", "N", "N", "N", "Ga", "Ga", "Ga", "Ga", "Ga", "Ga", "Ga", "N", "N", "N", "N", "N", "N", "N", "Ga", "Ga", "Ga", "Ga", "Ga", "Ga", "Ga", "N", "N", "N", "N", "N", "N", "N", "Ga", "Ga", "Ga", "Ga", "Ga", "Ga", "Ga", "N", "N", "N", "N", "N", "N", "N", "Ga", "Ga", "Ga", "Ga", "Ga", "Ga", "Ga", "N", "N", "N", "N", "N", "N", "N", "Ga", "Ga", "Ga", "Ga", "Ga", "Ga", "Ga", "N", "N", "N", "N", "N", "N", "N", "Ga", "Ga", "Ga", "Ga", "Ga", "Ga", "Ga", "N", "N", "N", "N", "N", "N", "N", "Ga", "Ga", "Ga", "Ga", "Ga", "Ga", "Ga", "N", "N", "N", "N", "N", "N", "N", "Ga", "Ga", "Ga", "Ga", "Ga", "Ga", "Ga", "N", "N", "N", "Ga", "N", "N", "N", "N", "Ga", "Ga", "Ga", "Ga", "Ga", "Ga", "Au", "Au", "Au", "Pb", "Pb", "Pb", "Pb", "Pb", "Pb", "Au", "Au", "Pb", "Pb", "Pb", "Pb", "Au", "Au", "Pb", "Pb", "Pb", "Pb", "Au", "Au", "Pb", "Pb", "Pb"], "cartesian_positions_angstrom": [[-8.653, 2.76, -16.139], [-0.143, 4.126, -16.127], [-0.169, 1.377, -16.13], [-2.728, -0.028, -15.551], [-9.53, 0.013, -13.035], [-4.821, 2.787, -12.899], [-1.892, 2.751, -12.997], [-6.054, 0.035, -12.995], [-0.095, 0.005, -12.982], [-7.803, 2.769, -12.93], [-3.113, -0.026, -12.811], [-6.354, 0.006, -10.69], [-9.561, 0.004, -10.707], [-4.779, 2.764, -10.657], [-1.604, 2.764, -10.679], [-7.958, 2.762, -10.653], [-3.187, 0.0, -10.626], [-11.16, -2.761, -10.654], [-7.957, -0.901, -10.071], [-0.006, 1.849, -10.071], [-6.35, 1.837, -10.044], [-9.568, 1.842, -10.059], [-4.774, -0.93, -10.046], [-3.193, 1.843, -10.048], [-1.596, 4.598, -10.043], [-7.967, -0.916, -8.107], [-6.372, 1.84, -8.086], [-9.56, 1.841, -8.099], [-11.155, -0.916, -8.103], [-4.782, -0.922, -8.082], [-3.187, 1.842, -8.082], [-1.591, 4.601, -8.082], [-11.156, -2.758, -7.47], [-7.967, 2.764, -7.47], [-9.562, 0.001, -7.468], [-6.374, -0.001, -7.46], [-3.186, 0.0, -7.46], [-4.778, 2.762, -7.456], [-1.591, 2.76, -7.462], [-9.563, 0.001, -5.509], [-6.378, -0.0, -5.503], [-7.97, 2.763, -5.51], [-3.186, 0.0, -5.501], [-4.782, 2.761, -5.499], [0.003, 0.002, -5.509], [-1.591, 2.76, -5.503], [0.003, 1.841, -4.875], [-7.971, -0.92, -4.874], [-9.564, 1.842, -4.877], [-4.781, -0.92, -4.873], [-6.377, 1.842, -4.874], [-1.591, 4.602, -4.876], [-3.187, 1.841, -4.873], [0.0, 1.841, -2.917], [-7.971, -0.92, -2.917], [-9.565, 1.841, -2.917], [-4.783, -0.92, -2.917], [-6.377, 1.841, -2.917], [-1.594, 4.602, -2.917], [-3.188, 1.841, -2.917], [-9.565, 0.0, -2.277], [-6.377, 0.0, -2.277], [-7.971, 2.761, -2.277], [-3.188, 0.0, -2.277], [-4.783, 2.761, -2.277], [0.0, 0.0, -2.277], [-1.594, 2.761, -2.277], [-9.565, 0.0, -0.32], [-6.377, 0.0, -0.32], [-7.971, 2.761, -0.32], [-3.188, 0.0, -0.32], [-4.783, 2.761, -0.32], [0.0, 0.0, -0.32], [-1.594, 2.761, -0.32], [0.0, 1.841, 0.32], [-7.971, -0.92, 0.32], [-9.565, 1.841, 0.32], [-4.783, -0.92, 0.32], [-6.377, 1.841, 0.32], [-1.594, 4.602, 0.32], [-3.188, 1.841, 0.32], [0.0, 1.841, 2.277], [-7.971, -0.92, 2.277], [-9.565, 1.841, 2.277], [-4.783, -0.92, 2.277], [-6.377, 1.841, 2.277], [-1.594, 4.602, 2.277], [-3.188, 1.841, 2.277], [-9.565, 0.0, 2.917], [-6.377, 0.0, 2.917], [-7.971, 2.761, 2.917], [-3.188, 0.0, 2.917], [-4.783, 2.761, 2.917], [0.0, 0.0, 2.917], [-1.594, 2.761, 2.917], [-9.568, 0.002, 4.879], [-6.377, 0.0, 4.876], [-7.975, 2.762, 4.876], [-3.189, 0.0, 4.877], [-4.781, 2.761, 4.878], [-0.002, 0.002, 4.879], [-1.596, 2.764, 4.881], [-0.002, 1.842, 5.506], [-7.973, -0.92, 5.501], [-9.568, 1.844, 5.505], [-4.783, -0.919, 5.502], [-6.38, 1.842, 5.497], [-1.596, 4.605, 5.506], [-3.188, 1.839, 5.507], [-7.975, -0.918, 7.462], [-6.383, 1.842, 7.454], [-0.003, 1.843, 7.471], [-4.783, -0.918, 7.463], [-1.597, 4.607, 7.472], [-3.189, 1.837, 7.474], [-9.568, 1.849, 7.469], [-0.004, 0.002, 8.101], [-9.566, 0.007, 8.086], [-7.969, 2.765, 8.095], [-4.792, 2.76, 8.079], [-1.596, 2.768, 8.091], [-6.38, 0.005, 8.083], [-3.193, -0.006, 8.105], [-6.381, 0.007, 10.041], [-4.794, 2.755, 10.034], [-9.568, 0.013, 10.05], [-9.564, 1.851, 10.728], [-1.599, 2.775, 10.061], [-0.008, 0.007, 10.075], [-7.961, 2.769, 10.06], [-3.202, -0.014, 10.086], [-3.197, 1.841, 10.668], [-0.003, 1.856, 10.677], [-4.809, -0.935, 10.702], [-1.595, 4.607, 10.774], [-6.377, 1.838, 10.727], [-7.971, -0.912, 10.697], [-5.364, -1.266, 13.148], [-8.036, -0.62, 13.206], [-6.165, 1.517, 13.259], [-3.37, 2.219, 13.396], [-11.01, -0.626, 13.542], [-1.663, -0.592, 13.646], [-9.012, 2.215, 13.462], [-4.443, 0.106, 15.681], [-8.209, 0.124, 16.045], [-10.85, -1.209, 16.436], [-10.802, 1.608, 15.769], [-6.154, 2.842, 16.419], [-2.33, 2.896, 16.454], [-8.97, 2.737, 18.129], [-1.551, 0.052, 18.328], [-4.327, 1.375, 18.449], [-4.374, 4.132, 18.558], [-6.971, -0.004, 19.153], [-10.479, 0.071, 19.202], [-2.361, 2.761, 20.386], [-6.078, 2.739, 20.895], [-8.618, -1.287, 21.426], [-8.602, 1.493, 21.677], [-0.117, 5.562, 21.427], [-4.131, 0.023, 21.545], [-6.792, 0.027, 23.649]]}}, {"contact_face": "(112)", "contact_strains_percent": [6.8, 5.7], "area_angstrom2": 70.4, "formula": "Au14Ga72N72Pb25", "electron_barrier_eV": 0.48, "hole_barrier_eV": 2.67, "interface_energy_J_per_m2": 1.42, "rough_electron_barrier_at_the_opposite_face_eV": 1.95, "k_mesh": [4, 2, 1], "largest_force_eV_per_angstrom": 0.084, "relaxation_settled": true, "thickest_mixed_layer_angstrom": 0.0, "contact_atoms": 39, "contact_atoms_over_3.6_angstrom_from_the_semiconductors": 24, "structure_from_the_learned_potential": {"lattice_angstrom": [[6.377, 0.0, 0.0], [0.0, 11.045, 0.0], [-1.419, -0.928, 38.558]], "species": ["Pb", "Pb", "Au", "Au", "Pb", "Pb", "Pb", "Pb", "Pb", "Au", "Pb", "Au", "Au", "N", "N", "N", "N", "N", "N", "N", "N", "Ga", "Ga", "Ga", "Ga", "Ga", "Ga", "Ga", "Ga", "N", "N", "N", "N", "N", "N", "N", "N", "Ga", "Ga", "Ga", "Ga", "Ga", "Ga", "Ga", "Ga", "N", "N", "N", "N", "N", "N", "N", "N", "Ga", "Ga", "Ga", "Ga", "Ga", "Ga", "Ga", "Ga", "N", "N", "N", "N", "N", "N", "N", "N", "Ga", "Ga", "Ga", "Ga", "Ga", "Ga", "Ga", "Ga", "N", "N", "N", "N", "N", "N", "N", "N", "Ga", "Ga", "Ga", "Ga", "Ga", "Ga", "Ga", "Ga", "N", "N", "N", "N", "N", "N", "N", "N", "Ga", "Ga", "Ga", "Ga", "Ga", "Ga", "Ga", "Ga", "N", "N", "N", "N", "N", "N", "N", "N", "Ga", "Ga", "Ga", "Ga", "Ga", "Ga", "Ga", "Ga", "N", "N", "N", "N", "N", "N", "N", "N", "Ga", "Ga", "Ga", "Ga", "Ga", "Ga", "Ga", "Ga", "N", "N", "N", "N", "N", "N", "N", "Ga", "N", "Ga", "Ga", "Ga", "Ga", "Ga", "Ga", "Ga", "Pb", "Au", "Au", "Au", "Pb", "Pb", "Pb", "Pb", "Au", "Au", "Pb", "Pb", "Pb", "Pb", "Au", "Au", "Pb", "Pb", "Pb", "Pb", "Au", "Au", "Pb", "Pb", "Pb", "Pb"], "cartesian_positions_angstrom": [[4.48, 7.128, -16.042], [4.539, 3.914, -16.137], [1.846, 8.433, -15.561], [1.872, 2.68, -15.591], [0.343, 0.03, -15.453], [3.148, 5.509, -12.987], [0.04, 5.533, -13.003], [4.939, 8.465, -12.944], [4.924, 2.591, -12.963], [1.645, 8.28, -12.923], [2.952, 11.041, -12.92], [1.658, 2.765, -12.942], [6.334, 11.058, -12.77], [1.603, 8.276, -10.712], [3.199, 5.52, -10.673], [4.794, 8.292, -10.649], [6.382, 5.522, -10.682], [1.605, 2.763, -10.722], [4.793, 2.76, -10.656], [3.174, -0.003, -10.627], [6.368, -0.003, -10.612], [3.191, 7.365, -10.076], [0.019, 7.362, -10.063], [1.602, 4.591, -10.076], [4.79, 4.602, -10.062], [3.184, 1.851, -10.059], [0.024, 1.85, -10.052], [1.586, 10.103, -10.038], [4.772, 10.131, -10.023], [3.189, 7.367, -8.108], [0.01, 7.359, -8.103], [1.601, 4.604, -8.108], [4.787, 4.6, -8.1], [3.189, 1.846, -8.096], [0.011, 1.843, -8.091], [4.778, 10.123, -8.074], [1.595, 10.118, -8.08], [3.193, 5.526, -7.474], [0.006, 5.52, -7.469], [4.788, 2.762, -7.465], [4.788, 8.277, -7.466], [1.599, 8.279, -7.456], [6.378, 0.001, -7.459], [3.186, 0.004, -7.458], [1.599, 2.769, -7.458], [0.005, 0.004, -5.503], [3.185, 11.04, -5.504], [1.601, 2.759, -5.503], [6.382, 5.526, -5.51], [4.781, 2.766, -5.508], [3.19, 5.518, -5.514], [1.6, 8.279, -5.502], [4.782, 8.284, -5.508], [4.786, 10.127, -4.872], [1.593, 10.121, -4.869], [6.377, 1.845, -4.87], [4.788, 4.605, -4.872], [3.193, 1.837, -4.869], [1.595, 4.602, -4.872], [6.378, 7.366, -4.871], [3.193, 7.358, -4.872], [4.783, 10.125, -2.917], [1.594, 10.125, -2.917], [6.377, 1.841, -2.917], [4.783, 4.602, -2.917], [3.188, 1.841, -2.917], [1.594, 4.602, -2.917], [6.377, 7.363, -2.917], [3.188, 7.363, -2.917], [0.0, 0.0, -2.277], [3.188, 11.045, -2.277], [1.594, 2.761, -2.277], [6.377, 5.522, -2.277], [4.783, 2.761, -2.277], [3.188, 5.522, -2.277], [1.594, 8.284, -2.277], [4.783, 8.284, -2.277], [0.0, 0.0, -0.32], [3.188, 11.045, -0.32], [1.594, 2.761, -0.32], [6.377, 5.522, -0.32], [4.783, 2.761, -0.32], [3.188, 5.522, -0.32], [1.594, 8.284, -0.32], [4.783, 8.284, -0.32], [4.783, 10.125, 0.32], [1.594, 10.125, 0.32], [6.377, 1.841, 0.32], [4.783, 4.602, 0.32], [3.188, 1.841, 0.32], [1.594, 4.602, 0.32], [6.377, 7.363, 0.32], [3.188, 7.363, 0.32], [4.783, 10.125, 2.277], [1.594, 10.125, 2.277], [6.377, 1.841, 2.277], [4.783, 4.602, 2.277], [3.188, 1.841, 2.277], [1.594, 4.602, 2.277], [6.377, 7.363, 2.277], [3.188, 7.363, 2.277], [0.0, 0.0, 2.917], [3.188, 11.045, 2.917], [1.594, 2.761, 2.917], [6.377, 5.522, 2.917], [4.783, 2.761, 2.917], [3.188, 5.522, 2.917], [1.594, 8.284, 2.917], [4.783, 8.284, 2.917], [-0.002, 0.003, 4.878], [3.19, 11.036, 4.884], [1.597, 2.762, 4.874], [6.373, 5.528, 4.884], [4.778, 2.761, 4.884], [3.186, 5.516, 4.888], [1.594, 8.284, 4.88], [4.773, 8.284, 4.878], [4.788, 10.121, 5.503], [1.588, 10.124, 5.507], [6.381, 1.843, 5.494], [4.784, 4.602, 5.504], [3.184, 1.837, 5.497], [1.588, 4.598, 5.495], [6.372, 7.373, 5.499], [3.184, 7.365, 5.503], [0.004, 1.838, 7.457], [-0.009, 7.366, 7.465], [1.591, 4.599, 7.463], [1.586, 10.123, 7.484], [3.18, 1.84, 7.466], [3.182, 7.368, 7.476], [4.782, 10.119, 7.468], [4.785, 4.601, 7.498], [3.193, -0.005, 8.074], [-0.014, 0.008, 8.094], [4.783, 8.287, 8.105], [3.169, 5.528, 8.061], [4.788, 2.735, 8.057], [1.577, 8.281, 8.093], [0.02, 5.539, 8.077], [1.585, 2.762, 8.102], [-0.021, 0.017, 10.058], [1.561, 8.269, 10.071], [3.197, -0.006, 10.041], [1.583, 2.76, 10.058], [4.79, 2.747, 10.05], [3.172, 5.513, 10.066], [4.777, 8.286, 10.07], [4.781, 10.123, 10.752], [0.022, 5.529, 10.067], [4.795, 4.601, 10.389], [1.574, 10.128, 10.61], [3.176, 1.829, 10.654], [3.182, 7.378, 10.669], [1.59, 4.576, 10.798], [6.386, 1.84, 10.813], [6.349, 7.365, 10.835], [1.87, 10.501, 13.314], [6.34, 1.984, 13.319], [1.444, 4.615, 13.308], [6.08, 7.189, 13.312], [3.329, 2.43, 13.394], [2.927, 7.085, 13.43], [5.023, 10.176, 13.672], [5.55, 4.658, 15.06], [4.796, 1.765, 15.851], [4.647, 7.552, 15.77], [1.444, 1.205, 15.957], [1.109, 8.563, 15.73], [2.506, 4.894, 16.263], [4.504, 10.224, 17.377], [3.135, 2.284, 18.143], [2.85, 7.577, 17.919], [6.222, 6.409, 18.139], [6.148, 3.159, 18.229], [1.27, 10.225, 18.769], [3.261, 5.024, 19.548], [1.375, 7.653, 20.394], [1.393, 1.777, 20.322], [4.728, 0.968, 20.396], [4.645, 8.303, 20.428], [6.557, 4.649, 21.451], [2.028, 10.24, 21.982]]}, "structure_relaxed_in_r2scan": {"lattice_angstrom": [[6.377, 0.0, 0.0], [0.0, 11.045, 0.0], [-1.456, -0.818, 38.483]], "species": ["Pb", "Pb", "Au", "Au", "Pb", "Pb", "Pb", "Pb", "Pb", "Au", "Pb", "Au", "Au", "N", "N", "N", "N", "N", "N", "N", "N", "Ga", "Ga", "Ga", "Ga", "Ga", "Ga", "Ga", "Ga", "N", "N", "N", "N", "N", "N", "N", "N", "Ga", "Ga", "Ga", "Ga", "Ga", "Ga", "Ga", "Ga", "N", "N", "N", "N", "N", "N", "N", "N", "Ga", "Ga", "Ga", "Ga", "Ga", "Ga", "Ga", "Ga", "N", "N", "N", "N", "N", "N", "N", "N", "Ga", "Ga", "Ga", "Ga", "Ga", "Ga", "Ga", "Ga", "N", "N", "N", "N", "N", "N", "N", "N", "Ga", "Ga", "Ga", "Ga", "Ga", "Ga", "Ga", "Ga", "N", "N", "N", "N", "N", "N", "N", "N", "Ga", "Ga", "Ga", "Ga", "Ga", "Ga", "Ga", "Ga", "N", "N", "N", "N", "N", "N", "N", "N", "Ga", "Ga", "Ga", "Ga", "Ga", "Ga", "Ga", "Ga", "N", "N", "N", "N", "N", "N", "N", "N", "Ga", "Ga", "Ga", "Ga", "Ga", "Ga", "Ga", "Ga", "N", "N", "N", "N", "N", "N", "N", "Ga", "N", "Ga", "Ga", "Ga", "Ga", "Ga", "Ga", "Ga", "Pb", "Au", "Au", "Au", "Pb", "Pb", "Pb", "Pb", "Au", "Au", "Pb", "Pb", "Pb", "Pb", "Au", "Au", "Pb", "Pb", "Pb", "Pb", "Au", "Au", "Pb", "Pb", "Pb", "Pb"], "cartesian_positions_angstrom": [[4.434, 7.164, -16.022], [4.458, 3.901, -16.073], [1.781, 8.383, -15.54], [1.773, 2.716, -15.561], [0.3, 0.004, -15.392], [3.131, 5.521, -13.009], [0.026, 5.524, -13.03], [4.961, 8.449, -12.934], [4.928, 2.619, -12.941], [1.66, 8.247, -12.884], [2.998, 11.036, -12.978], [1.653, 2.808, -12.895], [6.42, 11.064, -12.723], [1.603, 8.277, -10.692], [3.192, 5.522, -10.681], [4.793, 8.29, -10.655], [6.379, 5.523, -10.69], [1.601, 2.769, -10.697], [4.79, 2.76, -10.656], [3.176, -0.002, -10.666], [6.366, 0.002, -10.583], [3.191, 7.359, -10.074], [0.015, 7.355, -10.064], [1.596, 4.605, -10.074], [4.787, 4.612, -10.067], [3.182, 1.844, -10.064], [0.018, 1.853, -10.043], [1.592, 10.108, -10.048], [4.765, 10.132, -10.03], [3.191, 7.363, -8.103], [0.006, 7.363, -8.098], [1.596, 4.601, -8.101], [4.785, 4.603, -8.098], [3.187, 1.842, -8.096], [0.007, 1.847, -8.082], [4.776, 10.125, -8.074], [1.596, 10.118, -8.084], [3.19, 5.523, -7.473], [0.003, 5.521, -7.47], [4.783, 2.764, -7.468], [4.784, 8.279, -7.467], [1.599, 8.279, -7.461], [6.378, 0.0, -7.465], [3.184, 0.002, -7.458], [1.599, 2.768, -7.459], [0.001, 0.002, -5.504], [3.188, 11.048, -5.5], [1.596, 2.765, -5.502], [6.378, 5.524, -5.508], [4.783, 2.763, -5.506], [3.189, 5.524, -5.509], [1.596, 8.284, -5.503], [4.784, 8.284, -5.506], [4.783, 10.126, -4.877], [1.594, 10.126, -4.875], [6.377, 1.843, -4.876], [4.783, 4.604, -4.878], [3.19, 1.844, -4.874], [1.596, 4.606, -4.876], [6.378, 7.364, -4.876], [3.19, 7.364, -4.876], [4.783, 10.125, -2.917], [1.594, 10.125, -2.917], [6.377, 1.841, -2.917], [4.783, 4.602, -2.917], [3.188, 1.841, -2.917], [1.594, 4.602, -2.917], [6.377, 7.363, -2.917], [3.188, 7.363, -2.917], [0.0, 0.0, -2.277], [3.188, 11.045, -2.277], [1.594, 2.761, -2.277], [6.377, 5.522, -2.277], [4.783, 2.761, -2.277], [3.188, 5.522, -2.277], [1.594, 8.284, -2.277], [4.783, 8.284, -2.277], [0.0, 0.0, -0.32], [3.188, 11.045, -0.32], [1.594, 2.761, -0.32], [6.377, 5.522, -0.32], [4.783, 2.761, -0.32], [3.188, 5.522, -0.32], [1.594, 8.284, -0.32], [4.783, 8.284, -0.32], [4.783, 10.125, 0.32], [1.594, 10.125, 0.32], [6.377, 1.841, 0.32], [4.783, 4.602, 0.32], [3.188, 1.841, 0.32], [1.594, 4.602, 0.32], [6.377, 7.363, 0.32], [3.188, 7.363, 0.32], [4.783, 10.125, 2.277], [1.594, 10.125, 2.277], [6.377, 1.841, 2.277], [4.783, 4.602, 2.277], [3.188, 1.841, 2.277], [1.594, 4.602, 2.277], [6.377, 7.363, 2.277], [3.188, 7.363, 2.277], [0.0, 0.0, 2.917], [3.188, 11.045, 2.917], [1.594, 2.761, 2.917], [6.377, 5.522, 2.917], [4.783, 2.761, 2.917], [3.188, 5.522, 2.917], [1.594, 8.284, 2.917], [4.783, 8.284, 2.917], [0.004, -0.001, 4.879], [3.19, 11.046, 4.882], [1.598, 2.762, 4.878], [6.379, 5.524, 4.883], [4.786, 2.764, 4.884], [3.193, 5.526, 4.885], [1.596, 8.287, 4.882], [4.784, 8.286, 4.88], [4.787, 10.126, 5.507], [1.596, 10.126, 5.513], [6.384, 1.839, 5.501], [4.787, 4.605, 5.509], [3.19, 1.841, 5.504], [1.598, 4.601, 5.5], [6.378, 7.369, 5.503], [3.19, 7.37, 5.508], [0.015, 1.836, 7.461], [0.001, 7.37, 7.466], [1.601, 4.597, 7.464], [1.598, 10.126, 7.482], [3.193, 1.84, 7.469], [3.191, 7.372, 7.475], [4.792, 10.126, 7.468], [4.793, 4.605, 7.49], [3.202, -0.001, 8.096], [0.001, 0.005, 8.111], [4.79, 8.292, 8.116], [3.178, 5.533, 8.074], [4.798, 2.738, 8.073], [1.59, 8.283, 8.107], [0.028, 5.54, 8.084], [1.599, 2.758, 8.116], [-0.0, 0.017, 10.076], [1.583, 8.274, 10.071], [3.209, 0.006, 10.063], [1.604, 2.762, 10.067], [4.812, 2.751, 10.052], [3.189, 5.529, 10.065], [4.792, 8.295, 10.073], [4.794, 10.131, 10.771], [0.034, 5.536, 10.067], [4.805, 4.604, 10.412], [1.595, 10.127, 10.643], [3.201, 1.844, 10.72], [3.2, 7.389, 10.713], [1.609, 4.584, 10.778], [6.405, 1.848, 10.819], [6.37, 7.372, 10.825], [1.907, 10.366, 13.37], [6.312, 1.899, 13.314], [1.384, 4.621, 13.264], [6.142, 7.304, 13.298], [3.274, 2.458, 13.426], [2.973, 7.042, 13.455], [5.029, 10.211, 13.707], [5.437, 4.692, 14.905], [4.854, 1.742, 15.793], [4.686, 7.611, 15.75], [1.419, 1.038, 15.965], [1.19, 8.486, 15.824], [2.443, 4.831, 16.25], [4.508, 10.21, 17.326], [3.15, 2.155, 18.014], [2.941, 7.463, 17.947], [6.121, 6.377, 18.125], [6.136, 3.19, 18.101], [1.19, 10.239, 18.806], [3.111, 4.809, 19.542], [1.334, 7.618, 20.305], [1.357, 1.889, 20.234], [4.72, 1.001, 20.379], [4.611, 8.463, 20.371], [6.367, 4.755, 21.276], [1.967, 10.336, 21.981]]}}, {"contact_face": "(101)", "contact_strains_percent": [6.9, -4.9], "area_angstrom2": 70.4, "formula": "Au13Ga72N72Pb25", "electron_barrier_eV": 0.68, "hole_barrier_eV": 2.47, "interface_energy_J_per_m2": 1.49, "rough_electron_barrier_at_the_opposite_face_eV": 2.14, "k_mesh": [4, 2, 1], "largest_force_eV_per_angstrom": 0.082, "relaxation_settled": true, "thickest_mixed_layer_angstrom": 0.0, "contact_atoms": 38, "contact_atoms_over_3.6_angstrom_from_the_semiconductors": 24, "structure_from_the_learned_potential": {"lattice_angstrom": [[-6.377, 0.0, 0.0], [3.188, -11.045, 0.0], [-2.542, 0.091, 38.211]], "species": ["Pb", "Pb", "Au", "Au", "Pb", "Pb", "Pb", "Pb", "Pb", "Pb", "Pb", "Au", "Au", "N", "N", "N", "N", "N", "N", "N", "N", "Ga", "Ga", "Ga", "Ga", "Ga", "Ga", "Ga", "Ga", "N", "N", "N", "N", "N", "N", "N", "N", "Ga", "Ga", "Ga", "Ga", "Ga", "Ga", "Ga", "Ga", "N", "N", "N", "N", "N", "N", "N", "N", "Ga", "Ga", "Ga", "Ga", "Ga", "Ga", "Ga", "Ga", "N", "N", "N", "N", "N", "N", "N", "N", "Ga", "Ga", "Ga", "Ga", "Ga", "Ga", "Ga", "Ga", "N", "N", "N", "N", "N", "N", "N", "N", "Ga", "Ga", "Ga", "Ga", "Ga", "Ga", "Ga", "Ga", "N", "N", "N", "N", "N", "N", "N", "N", "Ga", "Ga", "Ga", "Ga", "Ga", "Ga", "Ga", "Ga", "N", "N", "N", "N", "N", "N", "N", "N", "Ga", "Ga", "Ga", "Ga", "Ga", "Ga", "Ga", "Ga", "N", "N", "N", "N", "N", "N", "N", "N", "Ga", "Ga", "Ga", "Ga", "Ga", "Ga", "Ga", "Ga", "N", "N", "N", "N", "Ga", "N", "N", "N", "N", "Ga", "Ga", "Ga", "Ga", "Ga", "Ga", "Ga", "Au", "Au", "Pb", "Au", "Pb", "Pb", "Pb", "Pb", "Pb", "Au", "Au", "Pb", "Pb", "Pb", "Pb", "Au", "Au", "Pb", "Pb", "Pb", "Pb", "Au", "Au", "Pb", "Pb"], "cartesian_positions_angstrom": [[-1.4, -2.236, -16.296], [-0.025, -7.768, -16.187], [0.062, -4.932, -15.481], [1.286, -10.204, -15.269], [-4.408, -0.646, -15.495], [-3.094, -5.601, -15.151], [1.69, -7.936, -12.942], [-4.749, -3.05, -12.961], [-1.522, -8.193, -12.934], [-1.621, -2.926, -12.913], [0.017, -0.03, -12.944], [0.208, -10.839, -12.854], [-0.029, -5.456, -12.857], [0.004, -11.041, -10.697], [-0.007, -5.533, -10.69], [1.605, -8.272, -10.653], [-4.78, -2.776, -10.66], [-1.589, -8.279, -10.652], [-3.197, -5.522, -10.683], [-1.595, -2.77, -10.63], [3.191, -11.045, -10.638], [-4.768, -0.932, -10.074], [-1.638, -6.409, -10.08], [1.627, -6.406, -10.062], [0.012, -9.195, -10.058], [-1.6, -0.926, -10.051], [-3.19, -3.739, -10.048], [-3.184, -9.196, -10.045], [0.003, -3.698, -10.039], [-4.776, -0.92, -8.106], [0.004, -9.207, -8.098], [-1.594, -0.918, -8.092], [-3.185, -9.202, -8.091], [-1.589, -6.442, -8.095], [0.003, -3.685, -8.085], [1.587, -6.442, -8.086], [-3.188, -3.678, -8.078], [-3.187, -5.525, -7.472], [-3.183, -11.044, -7.47], [-1.588, -8.275, -7.469], [1.595, -8.277, -7.466], [-1.595, -2.762, -7.464], [-4.778, -2.761, -7.464], [-0.002, -5.529, -7.459], [0.001, -11.043, -7.462], [-1.592, -8.284, -5.507], [-3.188, -5.523, -5.505], [-4.782, -2.76, -5.505], [1.596, -8.285, -5.505], [0.0, -5.521, -5.5], [-1.592, -2.76, -5.505], [0.001, -11.046, -5.505], [0.003, -0.002, -5.51], [-3.186, -9.204, -4.876], [1.596, -6.442, -4.874], [0.001, -3.681, -4.873], [0.002, -9.203, -4.873], [-1.594, -6.442, -4.873], [-3.187, -3.683, -4.875], [-4.782, -0.921, -4.872], [-1.592, -0.92, -4.874], [-3.188, -9.204, -2.917], [1.594, -6.443, -2.917], [0.0, -3.682, -2.917], [0.0, -9.204, -2.917], [-1.594, -6.443, -2.917], [-3.188, -3.682, -2.917], [-4.783, -0.92, -2.917], [-1.594, -0.92, -2.917], [-1.594, -8.284, -2.277], [-3.188, -5.522, -2.277], [-4.783, -2.761, -2.277], [1.594, -8.284, -2.277], [0.0, -5.522, -2.277], [-1.594, -2.761, -2.277], [0.0, -11.045, -2.277], [0.0, 0.0, -2.277], [-1.594, -8.284, -0.32], [-3.188, -5.522, -0.32], [-4.783, -2.761, -0.32], [1.594, -8.284, -0.32], [0.0, -5.522, -0.32], [-1.594, -2.761, -0.32], [0.0, -11.045, -0.32], [0.0, 0.0, -0.32], [-3.188, -9.204, 0.32], [1.594, -6.443, 0.32], [0.0, -3.682, 0.32], [0.0, -9.204, 0.32], [-1.594, -6.443, 0.32], [-3.188, -3.682, 0.32], [-4.783, -0.92, 0.32], [-1.594, -0.92, 0.32], [-3.188, -9.204, 2.277], [1.594, -6.443, 2.277], [0.0, -3.682, 2.277], [0.0, -9.204, 2.277], [-1.594, -6.443, 2.277], [-3.188, -3.682, 2.277], [-4.783, -0.92, 2.277], [-1.594, -0.92, 2.277], [-1.594, -8.284, 2.917], [-3.188, -5.522, 2.917], [-4.783, -2.761, 2.917], [1.594, -8.284, 2.917], [0.0, -5.522, 2.917], [-1.594, -2.761, 2.917], [0.0, -11.045, 2.917], [0.0, 0.0, 2.917], [-1.592, -8.283, 4.877], [-3.189, -5.524, 4.879], [-4.786, -2.764, 4.88], [1.592, -8.282, 4.879], [0.001, -5.523, 4.882], [-1.598, -2.762, 4.878], [-0.001, -11.046, 4.879], [-0.002, -0.003, 4.88], [-3.187, -9.202, 5.491], [1.596, -6.441, 5.507], [-0.005, -3.68, 5.503], [0.001, -9.206, 5.502], [-1.595, -6.442, 5.502], [-3.191, -3.684, 5.502], [-4.782, -0.923, 5.5], [-1.596, -0.923, 5.503], [-3.185, -9.2, 7.45], [0.002, -9.213, 7.473], [-1.596, -6.445, 7.468], [-3.197, -3.681, 7.47], [-0.015, -3.678, 7.472], [-4.783, -0.924, 7.471], [1.6, -6.442, 7.481], [-1.597, -0.925, 7.474], [-0.001, -11.052, 8.088], [-1.594, -8.287, 8.086], [-0.005, -5.52, 8.077], [-3.189, -11.034, 8.062], [1.6, -8.292, 8.081], [-1.612, -2.764, 8.102], [-3.178, -5.513, 8.102], [-4.793, -2.768, 8.088], [-1.584, -8.3, 10.041], [-0.0, -5.519, 10.043], [-3.191, -11.019, 10.016], [1.603, -8.296, 10.052], [-1.569, -0.926, 10.668], [-4.818, -2.769, 10.052], [-3.168, -5.508, 10.08], [-1.636, -2.762, 10.08], [0.002, -11.067, 10.095], [1.6, -6.445, 10.607], [-4.805, -0.934, 10.656], [-1.581, -6.46, 10.726], [-0.03, -3.686, 10.708], [0.007, -9.202, 10.702], [-3.172, -9.193, 10.761], [-3.236, -3.673, 10.807], [-1.306, -6.886, 13.186], [-3.162, -8.996, 13.273], [-4.601, -6.393, 13.384], [-3.841, -3.427, 13.279], [-6.196, -0.847, 13.15], [-0.946, -4.072, 13.411], [0.332, -9.757, 13.513], [-2.52, -1.576, 15.229], [-0.924, -7.558, 15.87], [-5.644, -2.731, 15.466], [-4.208, -8.229, 15.768], [-2.386, -10.65, 16.119], [-3.973, -5.095, 16.202], [-0.835, -4.538, 17.483], [0.701, -10.052, 17.65], [0.976, -6.991, 18.13], [-0.675, -1.587, 17.795], [-2.539, -7.78, 18.649], [-4.037, -2.314, 18.32], [-3.979, -5.09, 20.07], [-2.258, -10.753, 19.878], [-0.57, -6.193, 20.372], [-2.158, -0.6, 20.092], [0.748, -8.828, 21.153], [-0.657, -3.228, 20.715]]}, "structure_relaxed_in_r2scan": {"lattice_angstrom": [[-6.377, 0.0, 0.0], [3.188, -11.045, 0.0], [-2.642, 0.034, 38.104]], "species": ["Pb", "Pb", "Au", "Au", "Pb", "Pb", "Pb", "Pb", "Pb", "Pb", "Pb", "Au", "Au", "N", "N", "N", "N", "N", "N", "N", "N", "Ga", "Ga", "Ga", "Ga", "Ga", "Ga", "Ga", "Ga", "N", "N", "N", "N", "N", "N", "N", "N", "Ga", "Ga", "Ga", "Ga", "Ga", "Ga", "Ga", "Ga", "N", "N", "N", "N", "N", "N", "N", "N", "Ga", "Ga", "Ga", "Ga", "Ga", "Ga", "Ga", "Ga", "N", "N", "N", "N", "N", "N", "N", "N", "Ga", "Ga", "Ga", "Ga", "Ga", "Ga", "Ga", "Ga", "N", "N", "N", "N", "N", "N", "N", "N", "Ga", "Ga", "Ga", "Ga", "Ga", "Ga", "Ga", "Ga", "N", "N", "N", "N", "N", "N", "N", "N", "Ga", "Ga", "Ga", "Ga", "Ga", "Ga", "Ga", "Ga", "N", "N", "N", "N", "N", "N", "N", "N", "Ga", "Ga", "Ga", "Ga", "Ga", "Ga", "Ga", "Ga", "N", "N", "N", "N", "N", "N", "N", "N", "Ga", "Ga", "Ga", "Ga", "Ga", "Ga", "Ga", "Ga", "N", "N", "N", "N", "Ga", "N", "N", "N", "N", "Ga", "Ga", "Ga", "Ga", "Ga", "Ga", "Ga", "Au", "Au", "Pb", "Au", "Pb", "Pb", "Pb", "Pb", "Pb", "Au", "Au", "Pb", "Pb", "Pb", "Pb", "Au", "Au", "Pb", "Pb", "Pb", "Pb", "Au", "Au", "Pb", "Pb"], "cartesian_positions_angstrom": [[-1.247, -2.024, -16.332], [0.11, -7.564, -16.143], [0.022, -4.697, -15.404], [1.316, -10.136, -15.314], [-4.319, -0.694, -15.438], [-2.847, -5.812, -14.963], [1.632, -7.963, -12.934], [-4.766, -3.043, -12.96], [-1.52, -8.34, -12.961], [-1.687, -2.86, -12.924], [-0.034, -0.061, -12.918], [0.226, -10.81, -12.839], [-0.085, -5.437, -12.819], [0.002, -11.043, -10.681], [-0.016, -5.536, -10.672], [1.599, -8.278, -10.656], [-4.795, -2.778, -10.666], [-1.602, -8.292, -10.674], [-3.206, -5.522, -10.695], [-1.604, -2.772, -10.646], [3.183, -11.052, -10.639], [-4.772, -0.937, -10.071], [-1.648, -6.422, -10.1], [1.618, -6.409, -10.068], [0.0, -9.197, -10.053], [-1.609, -0.932, -10.041], [-3.2, -3.738, -10.057], [-3.19, -9.2, -10.04], [-0.01, -3.697, -10.042], [-4.781, -0.925, -8.104], [-0.002, -9.209, -8.095], [-1.598, -0.923, -8.088], [-3.19, -9.207, -8.087], [-1.598, -6.449, -8.105], [-0.006, -3.689, -8.085], [1.582, -6.445, -8.09], [-3.194, -3.682, -8.083], [-3.192, -5.529, -7.476], [-3.186, -11.049, -7.468], [-1.595, -8.278, -7.468], [1.59, -8.28, -7.466], [-1.602, -2.769, -7.462], [-4.784, -2.766, -7.465], [-0.01, -5.534, -7.465], [-0.004, -11.047, -7.462], [-1.595, -8.284, -5.506], [-3.191, -5.524, -5.508], [-4.786, -2.76, -5.504], [1.592, -8.285, -5.505], [-0.004, -5.523, -5.503], [-1.596, -2.761, -5.503], [-0.002, -11.045, -5.505], [-0.0, -0.001, -5.508], [-3.189, -9.204, -4.878], [1.592, -6.442, -4.878], [-0.002, -3.683, -4.876], [-0.002, -9.203, -4.876], [-1.598, -6.442, -4.877], [-3.191, -3.684, -4.878], [-4.784, -0.922, -4.875], [-1.595, -0.921, -4.876], [-3.188, -9.204, -2.917], [1.594, -6.443, -2.917], [0.0, -3.682, -2.917], [0.0, -9.204, -2.917], [-1.594, -6.443, -2.917], [-3.188, -3.682, -2.917], [-4.783, -0.92, -2.917], [-1.594, -0.92, -2.917], [-1.594, -8.284, -2.277], [-3.188, -5.522, -2.277], [-4.783, -2.761, -2.277], [1.594, -8.284, -2.277], [0.0, -5.522, -2.277], [-1.594, -2.761, -2.277], [0.0, -11.045, -2.277], [0.0, 0.0, -2.277], [-1.594, -8.284, -0.32], [-3.188, -5.522, -0.32], [-4.783, -2.761, -0.32], [1.594, -8.284, -0.32], [0.0, -5.522, -0.32], [-1.594, -2.761, -0.32], [0.0, -11.045, -0.32], [0.0, 0.0, -0.32], [-3.188, -9.204, 0.32], [1.594, -6.443, 0.32], [0.0, -3.682, 0.32], [0.0, -9.204, 0.32], [-1.594, -6.443, 0.32], [-3.188, -3.682, 0.32], [-4.783, -0.92, 0.32], [-1.594, -0.92, 0.32], [-3.188, -9.204, 2.277], [1.594, -6.443, 2.277], [0.0, -3.682, 2.277], [0.0, -9.204, 2.277], [-1.594, -6.443, 2.277], [-3.188, -3.682, 2.277], [-4.783, -0.92, 2.277], [-1.594, -0.92, 2.277], [-1.594, -8.284, 2.917], [-3.188, -5.522, 2.917], [-4.783, -2.761, 2.917], [1.594, -8.284, 2.917], [0.0, -5.522, 2.917], [-1.594, -2.761, 2.917], [0.0, -11.045, 2.917], [0.0, 0.0, 2.917], [-1.59, -8.288, 4.879], [-3.189, -5.526, 4.88], [-4.786, -2.765, 4.88], [1.592, -8.287, 4.879], [-0.0, -5.526, 4.881], [-1.599, -2.765, 4.878], [-0.0, -11.05, 4.879], [-0.001, -0.005, 4.882], [-3.188, -9.206, 5.498], [1.595, -6.447, 5.508], [-0.006, -3.683, 5.505], [0.002, -9.213, 5.508], [-1.595, -6.448, 5.505], [-3.192, -3.685, 5.509], [-4.781, -0.925, 5.508], [-1.598, -0.927, 5.509], [-3.186, -9.206, 7.456], [0.005, -9.227, 7.478], [-1.596, -6.456, 7.468], [-3.198, -3.688, 7.474], [-0.016, -3.688, 7.467], [-4.781, -0.931, 7.474], [1.596, -6.453, 7.476], [-1.598, -0.934, 7.476], [0.0, -11.066, 8.113], [-1.59, -8.3, 8.092], [-0.004, -5.528, 8.082], [-3.189, -11.044, 8.075], [1.599, -8.301, 8.096], [-1.607, -2.774, 8.116], [-3.184, -5.525, 8.1], [-4.799, -2.776, 8.102], [-1.579, -8.313, 10.051], [-0.005, -5.534, 10.041], [-3.183, -11.03, 10.019], [1.604, -8.309, 10.068], [-1.547, -0.94, 10.7], [-4.82, -2.782, 10.06], [-3.178, -5.522, 10.071], [-1.621, -2.78, 10.092], [0.008, -11.086, 10.125], [1.587, -6.459, 10.634], [-4.805, -0.95, 10.707], [-1.59, -6.466, 10.693], [-0.019, -3.712, 10.763], [0.009, -9.218, 10.724], [-3.168, -9.216, 10.767], [-3.227, -3.683, 10.784], [-1.28, -6.927, 13.129], [-3.133, -9.014, 13.275], [-4.453, -6.298, 13.375], [-3.827, -3.404, 13.216], [-6.158, -0.848, 13.189], [-0.896, -4.114, 13.5], [0.336, -9.745, 13.596], [-2.582, -1.591, 15.138], [-0.936, -7.205, 15.906], [-5.517, -2.736, 15.486], [-4.381, -8.251, 15.695], [-2.375, -10.41, 16.049], [-3.96, -5.098, 16.233], [-0.921, -4.321, 17.572], [0.593, -9.982, 17.643], [1.078, -6.939, 18.049], [-0.702, -1.389, 17.473], [-2.452, -7.764, 18.642], [-4.056, -2.248, 18.284], [-4.049, -5.02, 20.043], [-2.366, -10.721, 19.82], [-0.43, -6.242, 20.343], [-1.993, -0.745, 19.929], [0.757, -8.879, 21.024], [-0.675, -3.324, 20.869]]}}], "run_times": ["structure search with the learned potential PET-MAD, 3 runs (163 to 183 atoms): 769 to 1,012 s each on 16 vCPUs (AMD EPYC).", "r²SCAN relaxation in our DFT code, 3 runs (163 to 183 atoms): 265 to 397 s each on 16 vCPUs (AMD EPYC, Intel Xeon).", "r²SCAN single point in our DFT code (163 atoms): 1,020 s on 16 vCPUs (AMD EPYC).", "r²SCAN single point in our DFT code, 2 runs (182 to 183 atoms): 175 to 200 s each on 16 vCPUs (AMD EPYC)."]}